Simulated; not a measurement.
{"formula": "RuAlSi", "space_group": "P-1", "property": "band gap", "method": {"name": "HSE06, without phonons or spin–orbit coupling", "program": "dft", "known_error": "In our tests HSE06 closed several narrow gaps, of up to 0.3 eV, and an optical one of 0.75 eV. A zero can also be false where the real crystal has a lower symmetry."}, "values": {"band_gap_eV": 0.0}, "structure": {"cell": {"a": 4.481, "b": 4.5, "c": 4.554, "alpha": 94.29, "beta": 94.62, "gamma": 119.48}, "sites": [["Ru", "2i", 0.2228, 0.2159, 0.2737], ["Al", "2i", 0.1148, 0.4443, 0.7608], ["Si", "2i", 0.4322, 0.1142, 0.7583]], "relaxed_in": "r²SCAN", "starting_structure": "a calculated one from the Alexandria database"}, "ground_state": {"method": "r²SCAN", "program": "dft", "energy_above_hull_meV_per_atom": 101, "band_gap_eV": 0.0, "magnetic_order": "none"}, "run_times": {"this_property": ["HSE06 single point with band energies (6 atoms, 210 k-points, bands at 3 k-points): 23 s on 16 vCPUs (Intel Xeon)."]}}